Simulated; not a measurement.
{"formula": "Rb2O2", "space_group": "Immm", "property": "orbital make-up of the electronic states", "method": {"name": "r²SCAN, with Löwdin's projections of the states", "program": "our DFT code", "known_error": "In our tests on 61 crystals, our DFT code and VASP agreed within 0.05 eV on a centre and 1 point on a share nine times in ten, but another choice of orbitals often changes a share by 10 to 60% of itself, and typically moves a centre by 0.1 eV, or by 0.3 for an early metal's d and 0.7 for a metal's p."}, "notes": ["Our DFT code projects the states on free atoms' orbitals, made orthogonal by Löwdin's method, and our own script averages over energy, so counts and shares are approximate.", "A shell's centre is the mean energy of the middle 80% of its filled states, over all its element's atoms, and its marks are the means around their 10% and 90% points. Its count includes its share of the bonds, so a formally empty shell has one too.", "What a shell has below the lowest energy that is counted, as in the 2s bands of N, O and F, is left out, so its count can be short.", "Energies are from the valence-band top, and states are counted down to −12 eV, or −17 for Rb 4p. A shell may have gaps between its marks, so its centre is a mean and needn't be a level. Weight in a distant band can pull a mark far out, and the centre too.", "The shares of the highest filled and the lowest empty state are means over any states that are degenerate with them. Those within 0.3 eV can differ, since a flatter band nearby can outweigh that state.", "These states are calculated without spin–orbit coupling, which would split Rb 4p.", "The remaining notes are on the crystal's structure and ground state.", "The gap in r²SCAN is typically 20 to 30% too narrow, by our tests."], "caution": "Some of these results are doubtful; see the notes after them.", "structure": {"cell": {"a": 4.178, "b": 5.993, "c": 7.061}, "sites": [["Rb", "4i", 0, 0, 0.2561], ["O", "4g", 0, 0.3744, 0]], "relaxed_in": "r²SCAN", "starting_structure": "a calculated one from the Materials Project"}, "values": {"filled_shells": {"Rb 4p": {"electrons_per_atom": 6.0, "centre_eV": -11.18, "lower_mark_eV": -11.6, "upper_mark_eV": -10.8}, "O 2p": {"electrons_per_atom": 4.7, "centre_eV": -2.7, "lower_mark_eV": -5.1, "upper_mark_eV": -0.3}}, "shares_within_0.3_eV_of_the_valence_band_top_percent": {"O 2p": 96, "the rest": 4}, "shares_within_0.3_eV_of_the_conduction_band_bottom_percent": {"O 2p": 11, "the rest": 89}, "shares_of_the_highest_filled_state_percent": {"O 2p": 96, "the rest": 4}, "shares_of_the_lowest_empty_state_percent": {"O 2p": 11, "the rest": 89}}, "ground_state": {"method": "r²SCAN", "program": "our DFT code", "energy_above_hull_meV_per_atom": 0, "magnetic_order": "none"}, "notes_on_the_results": {"notes": ["The highest energy at which Rb 4p holds most of the states is −10.60 eV, and the next band begins 5.35 eV above that.", "The rest of the states lies in shells that aren't named, such as most elements' outer s, or in no orbital, as between the atoms. At the conduction-band bottom it is so large that the named shells are a poor description. Most metals' empty p shells aren't projected on, so their neighbours' counts and shares take in part of that weight."]}, "run_times": {"this_property": ["Our DFT code, r²SCAN single point with density of states (4 atoms, 7×7×7 k-mesh, 16×16×16 k-mesh for the density of states): 7 s on 16 vCPUs (AMD EPYC)."]}}